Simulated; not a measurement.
{"formula": "La3Sc2Ge3", "space_group": "P6_3/mcm", "property": "magnetic ground state among collinear orders", "method": {"name": "r²SCAN", "program": "dft", "known_error": "On metals with no moment on V to Ni or in an f shell in our tests, it told rightly whether a magnet has a net moment or is an antiferromagnet in 4 of 7, gave moments to 7 of 18 that have no magnetic order, and made weak magnets' moments several times too large. Its competing phases and elements may have used any of our builds. Put on one zero, their energies agreed within 0.13 meV per atom in nine of ten, but about one magnetic run in fifty ended in another state."}, "notes": ["The moments are spins alone, and a site's is that within a sphere whose radius is about 0.4 of its atom's shortest bond.", "The polarisation is averaged over about 0.1 eV.", "r²SCAN can give a metal moments that are too large, or that the real one lacks, and can choose the wrong order."], "caution": "Some of these results are doubtful; see the notes after them.", "values": {"magnetic_order": "ferromagnetic", "kind_of_order_is_decided_in_this_method": false, "net_moment_μB_per_formula_unit": 2.72, "magnetisation_T": 0.15, "site_moments_μB": {"La": 0.17, "Sc": 0.43, "Ge": -0.06}, "spin_polarisation_at_fermi_level_percent": 51, "list_of_orders": [{"order": "parallel spins", "energy_meV_per_magnetic_atom": 0}, {"order": "parallel spins (no moment on La)", "energy_meV_per_magnetic_atom": 2.5}, {"order": "spins opposed in all of the Sc–Sc pairs at 3.16 Å and none at 5.06 Å (no moment on La and 0.3 μB on Sc)", "energy_meV_per_magnetic_atom": 27}, {"order": "spins opposed in 1/3 of the Sc–Sc pairs at 5.06 Å (no moment on La and 0.3 μB on only half of the Sc)", "energy_meV_per_magnetic_atom": 52}]}, "structure": {"cell": {"a": 8.766, "c": 6.329}, "sites": [["La", "6g", 0.2628, 0, 0.25], ["Sc", "4d", "1/3", "2/3", 0], ["Ge", "6g", 0.6081, 0, 0.25]], "relaxed_in": "r²SCAN", "starting_structure": "a calculated one from the Alexandria database"}, "ground_state": {"method": "r²SCAN", "program": "dft", "energy_above_hull_meV_per_atom": 114}, "notes_on_the_results": {"notes": ["By their coarse meshes of k-points, the list's energies can be several meV off.", "The magnetic order is undecided, since the lowest states are too close to rank with confidence. One of them has a net moment of 0.9 μB per formula unit, and the values are for another.", "This is the lowest state found from ten collinear starts. The list's distances and energies, per Sc, are from rougher runs with fewer k-points, on the structure relaxed from parallel spins. The list leaves out further states, from +90 up."]}}